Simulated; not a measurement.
{"formula": "ScHf3Zr2N6", "space_group": "C2/m", "property": "orbital make-up of the electronic states", "method": {"name": "r²SCAN, with Löwdin's projections of the states", "program": "our DFT code", "known_error": "In our tests on 61 crystals, our DFT code and VASP agreed within 0.05 eV on a centre and 1 point on a share nine times in ten, but another choice of orbitals often changes a share by 10 to 60% of itself, and typically moves a centre by 0.1 eV, or by 0.3 for an early metal's d and 0.7 for a metal's p."}, "notes": ["Our DFT code projects the states on free atoms' orbitals, made orthogonal by Löwdin's method, and our own script averages over energy, so counts and shares are approximate.", "A shell's centre is the mean energy of the middle 80% of its filled states, over all its element's atoms, and its marks are the means around their 10% and 90% points. Its count includes its share of the bonds, so a formally empty shell has one too.", "What a shell has below the lowest energy that is counted, as in the 2s bands of N, O and F, is left out, so its count can be short.", "Energies are from the Fermi level, and states are counted down to −12 eV. A shell may have gaps between its marks, so its centre is a mean and needn't be a level. Weight in a distant band can pull a mark far out, and the centre too.", "Densities of states are of both spins, and are converged to about 5%, except beside narrow peaks and in dips. Those at the Fermi level are averaged over about 0.1 eV, so beside a steep edge they take in its tail.", "The rest of the states lies in shells that aren't named, such as most elements' outer s, or in no orbital, as between the atoms. Most metals' empty p shells aren't projected on, so their neighbours' counts and shares take in part of that weight.", "The d shell of Sc is wide enough to take in part of the neighbours' states, so its weight in the filled states and at the Fermi level can be too high.", "These states are calculated without spin–orbit coupling, which would split Hf 5d."], "values": {"filled_shells": {"Sc 3d": {"electrons_per_atom": 1.6, "centre_eV": -4.25, "lower_mark_eV": -6.6, "upper_mark_eV": -0.6}, "Hf 5d": {"electrons_per_atom": 2.3, "centre_eV": -4.92, "lower_mark_eV": -7.2, "upper_mark_eV": -0.8}, "Zr 4d": {"electrons_per_atom": 2.5, "centre_eV": -4.09, "lower_mark_eV": -7.0, "upper_mark_eV": -0.5}, "N 2p": {"electrons_per_atom": 4.2, "centre_eV": -5.45, "lower_mark_eV": -7.1, "upper_mark_eV": -3.8}}, "states_at_the_fermi_level_per_eV_per_atom": 0.28, "mean_states_per_eV_per_atom_in_ranges_from_the_fermi_level": {"−1.5 to 0 eV": 0.2, "−0.3 to 0 eV": 0.26, "0 to 0.3 eV": 0.3, "0 to 1.5 eV": 0.35}, "shares_at_the_fermi_level_percent": {"Hf 5d": 35, "Zr 4d": 34, "N 2p": 16, "Sc 3d": 12, "the rest": 4}, "states_at_the_fermi_level_per_eV_per_atom_of_its_element": {"Sc 3d": 0.39, "Hf 5d": 0.39, "Zr 4d": 0.56, "N 2p": 0.091}}, "structure": {"cell": {"a": 14.005, "b": 3.208, "c": 6.434, "beta": 103.42}, "sites": [["Sc", "2a", 0, 0, 0], ["Hf", "2c", 0, 0, 0.5], ["Hf", "4i", 0.3331, 0, 0.1661], ["Zr", "4i", 0.3313, 0, 0.6645], ["N", "4i", 0.1617, 0, 0.5893], ["N", "4i", 0.1659, 0, 0.0758], ["N", "4i", 0.4985, 0, 0.2519]], "relaxed_in": "r²SCAN", "starting_structure": "a calculated one from the Alexandria database"}, "ground_state": {"method": "r²SCAN", "program": "our DFT code", "energy_above_hull_meV_per_atom": 31, "magnetic_order": "none"}, "notes_on_the_results": {"notes": ["Within 1.5 eV of the Fermi level the density of states, per eV and atom and averaged over about 0.1 eV, is highest (0.42) at the upper end of that range. Within 1.5 eV of the Fermi level it is lowest (0.14) at the lower end of that range."]}, "run_times": {"this_property": ["Our DFT code, r²SCAN single point with density of states (12 atoms, 726 k-points, 4,851-point k-mesh for the density of states): 75 s on 16 vCPUs (AMD EPYC)."]}}